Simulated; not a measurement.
{"formula": "KGa", "space_group": "Pnma", "property": "orbital make-up of the electronic states", "method": {"name": "r²SCAN, with Löwdin's projections of the states", "program": "our DFT code", "known_error": "In our tests on 61 crystals, our DFT code and VASP agreed within 0.05 eV on a centre and 1 point on a share nine times in ten, but another choice of orbitals often changes a share by 10 to 60% of itself, and typically moves a centre by 0.1 eV, or by 0.3 for an early metal's d and 0.7 for a metal's p."}, "notes": ["Our DFT code projects the states on free atoms' orbitals, made orthogonal by Löwdin's method, and our own script averages over energy, so counts and shares are approximate.", "A shell's centre is the mean energy of the middle 80% of its filled states, over all its element's atoms, and its marks are the means around their 10% and 90% points. Its count includes its share of the bonds, so a formally empty shell has one too.", "Energies are from the Fermi level, and states are counted down to −17 eV. A shell may have gaps between its marks, so its centre is a mean and needn't be a level. Weight in a distant band can pull a mark far out, and the centre too.", "Densities of states are of both spins, and are converged to about 5%, except beside narrow peaks and in dips. Those at the Fermi level are averaged over about 0.1 eV, so beside a steep edge they take in its tail.", "The empty d shell of K isn't projected on, though those of Ca, Sr and Ba are. So the other atoms' figures take in part of that weight, and can read up to about a fifth higher than they would beside one of those three.", "The rest of the states lies in shells that aren't named, such as most elements' outer s, or in no orbital, as between the atoms. Most metals' empty p shells aren't projected on, so their neighbours' counts and shares take in part of that weight."], "values": {"filled_shells": {"K 3p": {"electrons_per_atom": 6.0, "centre_eV": -15.54, "lower_mark_eV": -15.6, "upper_mark_eV": -15.5}, "Ga 4s": {"electrons_per_atom": 1.2, "centre_eV": -6.26, "lower_mark_eV": -8.0, "upper_mark_eV": -2.8}, "Ga 4p": {"electrons_per_atom": 2.5, "centre_eV": -1.86, "lower_mark_eV": -6.2, "upper_mark_eV": -0.4}}, "states_at_the_fermi_level_per_eV_per_atom": 0.27, "mean_states_per_eV_per_atom_in_ranges_from_the_fermi_level": {"−1.5 to 0 eV": 0.51, "−0.3 to 0 eV": 0.3, "0 to 0.3 eV": 0.26, "0 to 1.5 eV": 0.45}, "shares_at_the_fermi_level_percent": {"Ga 4p": 89, "Ga 4s": 3, "the rest": 8}, "states_at_the_fermi_level_per_eV_per_atom_of_its_element": {"Ga 4s": 0.016, "Ga 4p": 0.48}}, "structure": {"cell": {"a": 10.044, "b": 4.47, "c": 6.397}, "sites": [["K", "4c", 0.1744, 0.25, 0.0655], ["Ga", "4c", 0.0184, 0.25, 0.5624]], "relaxed_in": "r²SCAN", "starting_structure": "a calculated one from the Materials Project"}, "ground_state": {"method": "r²SCAN", "program": "our DFT code", "energy_above_hull_meV_per_atom": 74, "magnetic_order": "none"}, "notes_on_the_results": {"notes": ["Within 1.5 eV of the Fermi level the density of states, per eV and atom and averaged over about 0.1 eV, is highest (0.83) at −1.00 eV. It stays above half of that from −1.88 to −0.63 eV, which reaches beyond those 1.5 eV. Within 1.5 eV of the Fermi level it is lowest (0.19) at +0.05 eV.", "The remaining notes are on the crystal's structure and ground state.", "Another structure of this formula, one built by analogy with a form of KTl, in space group Cmce, lies 42 meV per atom below the crystal."]}, "run_times": {"this_property": ["Our DFT code, r²SCAN single point with density of states (8 atoms, 192 k-points, 1,155-point k-mesh for the density of states): 23 s on 16 vCPUs (AMD EPYC)."]}}